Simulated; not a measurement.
{"formula": "CaY2InN", "space_group": "P4/mmm", "property": "orbital make-up of the electronic states", "method": {"name": "r²SCAN, with Löwdin's projections of the states", "program": "our DFT code", "known_error": "In our tests on 61 crystals, our DFT code and VASP agreed within 0.05 eV on a centre and 1 point on a share nine times in ten, but another choice of orbitals often changes a share by 10 to 60% of itself, and typically moves a centre by 0.1 eV, or by 0.3 for an early metal's d and 0.7 for a metal's p."}, "notes": ["Our DFT code projects the states on free atoms' orbitals, made orthogonal by Löwdin's method, and our own script averages over energy, so counts and shares are approximate.", "A shell's centre is the mean energy of the middle 80% of its filled states, over all its element's atoms, and its marks are the means around their 10% and 90% points. Its count includes its share of the bonds, so a formally empty shell has one too.", "What a shell has below the lowest energy that is counted, as in the 2s bands of N, O and F, is left out, so its count can be short.", "Energies are from the Fermi level, and states are counted down to −12 eV, or −17 for In 5s. A shell may have gaps between its marks, so its centre is a mean and needn't be a level. Weight in a distant band can pull a mark far out, and the centre too.", "Densities of states are of both spins, and are converged to about 5%, except beside narrow peaks and in dips. Those at the Fermi level are averaged over about 0.1 eV, so beside a steep edge they take in its tail.", "The rest of the states lies in shells that aren't named, such as most elements' outer s, or in no orbital, as between the atoms. Most metals' empty p shells aren't projected on, so their neighbours' counts and shares take in part of that weight.", "The empty d shell of Ca is projected on for the shares, and not for the counts.", "The d shells of Ca and Y are wide enough to take in part of the neighbours' states, so their weight in the filled states and at the Fermi level can be too high.", "These states are calculated without spin–orbit coupling, which would split In 5p."], "caution": "The crystal's structure or ground state is in some doubt; see the notes after the results.", "values": {"filled_shells": {"Y 4d": {"electrons_per_atom": 1.8, "centre_eV": -2.04, "lower_mark_eV": -4.6, "upper_mark_eV": -0.5}, "In 5s": {"electrons_per_atom": 1.2, "centre_eV": -5.43, "lower_mark_eV": -6.0, "upper_mark_eV": -3.9}, "In 5p": {"electrons_per_atom": 3.0, "centre_eV": -1.19, "lower_mark_eV": -2.6, "upper_mark_eV": -0.5}, "N 2p": {"electrons_per_atom": 4.4, "centre_eV": -3.23, "lower_mark_eV": -4.2, "upper_mark_eV": -2.2}}, "states_at_the_fermi_level_per_eV_per_atom": 0.082, "mean_states_per_eV_per_atom_in_ranges_from_the_fermi_level": {"−1.5 to 0 eV": 0.57, "−0.3 to 0 eV": 0.15, "0 to 0.3 eV": 0.14, "0 to 1.5 eV": 0.38}, "shares_at_the_fermi_level_percent": {"Y 4d": 68, "Ca 3d": 14, "In 5p": 13, "N 2p": 1, "the rest": 4}, "states_at_the_fermi_level_per_eV_per_atom_of_its_element": {"Ca 3d": 0.057, "Y 4d": 0.14, "In 5s": 0.002, "In 5p": 0.052, "N 2p": 0.004}}, "structure": {"cell": {"a": 4.829, "c": 4.842}, "sites": [["Ca", "1a", 0, 0, 0], ["Y", "2e", 0, 0.5, 0.5], ["In", "1c", 0.5, 0.5, 0], ["N", "1b", 0, 0, 0.5]], "relaxed_in": "r²SCAN", "starting_structure": "a calculated one from the Alexandria database"}, "ground_state": {"method": "r²SCAN", "program": "our DFT code", "energy_above_hull_meV_per_atom": 13, "magnetic_order": "none"}, "notes_on_the_results": {"notes": ["Within 1.5 eV of the Fermi level the density of states, per eV and atom and averaged over about 0.1 eV, is highest (1.09) at −0.70 eV. It stays above half of that from −1.23 to −0.48 eV. Within 1.5 eV of the Fermi level it is lowest (0.072) at −0.05 eV.", "The remaining notes are on the crystal's structure and ground state.", "The ground state's bands, in r²SCAN, touch or overlap only slightly, and that functional can close a real gap."]}, "run_times": {"this_property": ["Our DFT code, r²SCAN single point with density of states, 2 runs (5 atoms, 8×8×8 k-mesh, 14×14×14 k-mesh for the density of states): 25 to 30 s each on 4 vCPUs (AMD EPYC).", "Of these, the runs added for the analysis of the shells (methods run: r²SCAN) used 1.7 vCPU-minutes.", "Of these, the runs added for the analysis of the Fermi level (methods run: r²SCAN) used 2.0 vCPU-minutes.", "A calculation may also rest on runs that weren't added for it."]}}